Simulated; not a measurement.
{"formula": "CaLaCrVO6", "space_group": "Pc", "property": "magnetic ground state among collinear orders", "method": {"name": "r²SCAN+U (U = 1 eV on Cr and 1 eV on V)", "program": "dft", "known_error": "On oxides and halides with a U in our tests, it told rightly whether a magnet has a net moment or is an antiferromagnet in 158 of 184, missed measured ordered moments by 0.3 μB on average, and gave an order to 10 of 11 that really have none. Its competing phases and elements may have used one too. Put on one zero, their energies agreed within 0.13 meV per atom in nine of ten, but about one magnetic run in fifty ended in another state."}, "notes": ["The moments are spins alone, and a site's is that within a sphere whose radius is about 0.4 of its atom's shortest bond.", "A label such as O1 counts that element's sites, in the structure's order.", "In our tests on oxides, the gap in r²SCAN with a U missed measured ones by 0.5 eV on average, and was about as often too wide as too narrow."], "caution": "Some of these results are doubtful; see the notes after them.", "structure": {"cell": {"a": 5.395, "b": 5.42, "c": 9.405, "beta": 124.64}, "sites": [["Ca", "2a", 0, 0.2127, 0], ["La", "2a", 0.4889, 0.2733, 0.4976], ["Cr", "2a", 0.7423, 0.2515, 0.2482], ["V", "2a", 0.2444, 0.2508, 0.7501], ["O", "2a", 0.0008, 0.4578, 0.7841], ["O", "2a", 0.0584, 0.0314, 0.2838], ["O", "2a", 0.4154, 0.4656, 0.2091], ["O", "2a", 0.4851, 0.0351, 0.72], ["O", "2a", 0.5637, 0.2613, 0.9982], ["O", "2a", 0.9312, 0.2325, 0.5005]], "relaxed_in": "r²SCAN+U (U = 1 eV on Cr and 1 eV on V)", "starting_structure": "a calculated one from the Materials Project"}, "values": {"magnetic_order": "antiferromagnetic", "kind_of_order_is_decided_in_this_method": true, "net_moment_μB_per_formula_unit": 0.0, "site_moments_μB": {"Cr": [2.32, -2.32], "V": [0.78, -0.78], "O1": [0.04, -0.04], "O4": [0.03, -0.03]}, "list_of_orders": [{"order": "the ground state's order (spins opposed in half of the Cr–V pairs at 3.83 Å, all at 3.86 Å and none at 3.87 Å)", "energy_meV_per_magnetic_atom": -21}, {"order": "spins opposed in half of the Cr–V pairs at 3.83 Å, none at 3.86 Å and all at 3.87 Å", "energy_meV_per_magnetic_atom": -19.4}, {"order": "spins opposed in half of the Cr–V pairs at 3.83 Å, all at 3.86 Å and all at 3.87 Å", "energy_meV_per_magnetic_atom": -17.6}, {"order": "spins opposed in all of the Cr–V pairs at 3.83 Å, all at 3.86 Å and all at 3.87 Å", "energy_meV_per_magnetic_atom": -15.4}, {"order": "parallel spins", "energy_meV_per_magnetic_atom": 0}]}, "ground_state": {"method": "r²SCAN+U", "program": "dft", "energy_above_hull_meV_per_atom": 11}, "notes_on_the_results": {"notes": ["By their coarse meshes of k-points, the list's energies can be several meV off.", "Spins are opposed in half of the Cr–V pairs at 3.81 Å and in half at 3.83 Å. The pairs that O bridges at over 140° are Cr–O–V at 3.81 Å (155 to 158°) and 3.83 Å (159 to 162°), half opposed; Cr–O–V at 3.85 Å (157°), all opposed; and Cr–O–V at 3.88 Å (159°), all parallel.", "This is the lowest state found from 20 collinear starts. The list's distances and energies, per Cr or V atom, are from rougher runs with fewer k-points, on the structure relaxed from parallel spins. With the two compared states relaxed and with the full k-points, this state lies 24 meV per Cr or V atom below parallel spins. Started afresh on this state's own structure, with no atom moved, parallel spins lie 27 meV per Cr or V atom above it. The list leaves out further states, from −14.3 up.", "The electrons with a U may settle in several states, and this is the lowest that a search found in this cell."]}}